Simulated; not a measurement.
{"material": "amorphous SiO₂/largely crystalline HfO₂ with an oxide layer of 50% Al and 50% Ge", "family": "dipole layers between amorphous silica and largely crystalline hafnia", "design": {"dopant": "Ge", "codopant": "Al", "share": 50}, "added_cations_1e14_per_cm2": {"Al": 3.63, "Ge": 3.63}, "method": "Learned potentials made this structure. NEP89 quenched the two films, and PET-MAD relaxed them, and then, with every mass set to 25 u, melted the middle of the stack at 5000 K, held it at 3200 K for 4.5 ps, cooled it to 1400 K in 9 ps and then to 100 K, and relaxed it. r²SCAN at 500 eV (PAW, Γ point, dipole correction) then relaxed it for up to 12 steps, towards 0.12 eV/Å. Atoms tagged 0 stayed where the potentials put them, and those tagged 2 moved as one body. The undoped stacks' and crystalline oxides' values were calculated beforehand in the DFT code, with the same PAW files. A threshold shift is the vacuum step of a blank, which is the same stack with a layer of HfO₂, less this stack's.", "check_against_measurements": "This method missed its check: for six elements, differences between mean shifts were 0.32 V off, where 0.25 was allowed and predicting no change gives 0.44. That supports a large change's direction, and not its size. The other quantities are unchecked. Measured with Al alone, in other stacks: +40 mV for each 10¹⁴/cm² (Suarez-Segovia et al., IEEE Electron Device Letters), and +0.12 V for 0.56 nm of its oxide (Zheng et al., IEEE Transactions on Electron Devices, 2022). No measured shift was compared for Ge.", "limits": "There is no silicon channel, gate metal or fixed charge, and the layer was put at the interface by hand. The potentials have no explicit long-range electrostatics. PET-MAD's energies favour large dipoles more than r²SCAN's do, so it probably exaggerates differences between layers. The slab's free faces can set its gap. The melt's height is fixed by an assumed volume for each oxide, which the added thickness mostly repeats.", "note": "This is one small glass. Its step scatters from glass to glass by 0.6 to 1.2 V, depending on the layer, so only the mean of many is a prediction. A state's shares are as the DFT code divides it among the atoms, and another division would give other shares.", "zero_of_the_shifts": "The blank only adds HfO₂ to HfO₂, which should shift nothing, yet its vacuum step lies 0.26 ± 0.05 V from that of the stack with no layer, for an unknown cause. So the zero of these shifts is unsure by about that much, and those from the blank were mostly more negative than the measured ones.", "threshold_shift_of_all_cells_V": {"mean": 0.237, "standard_error": 0.084, "cells": 124, "mean_from_the_stack_with_no_layer": 0.502}, "r2SCAN": {"vacuum_step_hafnia_less_silica_eV": -1.589, "slab_gap_eV": 3.286, "highest_filled_state_shares": {"Si": 0.0, "O": 0.94, "Hf": 0.04, "Al": 0.01, "Ge": 0.0}, "lowest_empty_state_shares": {"Si": 0.0, "O": 0.38, "Hf": 0.61, "Al": 0.0, "Ge": 0.01}, "threshold_shift_V": 0.196, "largest_force_left_eV_per_angstrom": 0.112, "dopants": {"Al": {"effective_coordination_number": 4.18, "oxygen_bond_angstrom": 1.787, "share_of_its_oxygens_on_Si": 0.2, "share_of_its_oxygens_on_Hf": 0.6}, "Ge": {"effective_coordination_number": 3.9, "oxygen_bond_angstrom": 1.749, "share_of_its_oxygens_on_Si": 0.2, "share_of_its_oxygens_on_Hf": 0.53}}, "Si_O_Si_bridges": 45, "oxygens_on_one_Si": 6, "O_O_bonds": 0}, "structure_from_the_learned_potentials": {"cell_angstrom": [10.5, 10.5, 29.0], "elements": "Si O O O O O O O O O Si Si O Si O O O O O Si O O Si Si Si O O Si O O O O O Si Si Si Si O O O Si O Si O O Si O Si O O O O O O O Si Si O O Si O Si Si O O Si O O O O O Si Hf Hf O Hf Hf O O O Hf O Hf O O O O O O O O O O O Hf Hf O O O O O O O O O O O Hf O O O Hf O Hf Hf O Hf O O Hf O Hf Hf O O Hf O O Hf O O Hf Hf O Hf O O O Hf O Hf O O Hf O Al O O O Al O Ge O O Al O O O Ge O Ge O O Ge Al O", "tags": "0100100000001111101000011001101000111101010101101010101100100110000111101112121222122222222111221122211212211212121112121222111221112121111212211111111111111111111111", "positions_angstrom": [[1.001, 0.464, 6.487], [0.591, 9.103, 10.22], [0.733, 9.462, 5.861], [10.414, 1.648, 6.146], [2.736, 7.803, 10.81], [9.079, 9.995, 8.825], [3.467, 5.588, 7.7], [7.79, 6.24, 5.499], [2.524, 7.428, 5.874], [0.857, 7.606, 7.812], [3.625, 1.691, 6.951], [9.263, 5.832, 6.082], [9.659, 1.98, 12.642], [3.824, 8.809, 11.483], [5.747, 3.877, 11.744], [8.076, 3.85, 12.577], [7.064, 6.338, 11.97], [1.061, 4.887, 8.049], [1.618, 1.264, 12.692], [0.24, 6.236, 8.442], [2.949, 3.075, 7.438], [9.174, 3.035, 8.179], [0.988, 7.881, 6.21], [7.122, 4.765, 11.585], [2.223, 4.252, 11.392], [4.939, 6.402, 5.551], [7.831, 2.153, 6.121], [0.516, 1.878, 11.726], [0.415, 6.492, 10.032], [4.55, 7.909, 7.632], [4.856, 1.887, 10.359], [6.599, 3.22, 8.179], [0.977, 0.293, 8.093], [2.572, 4.368, 8.312], [8.139, 2.253, 12.048], [0.08, 10.345, 9.364], [1.07, 6.339, 13.358], [7.389, 8.846, 10.661], [10.41, 6.859, 5.49], [5.18, 8.155, 12.114], [3.802, 6.824, 6.666], [8.052, 2.296, 10.413], [9.294, 2.764, 6.555], [7.707, 4.738, 10.045], [5.089, 1.95, 6.283], [6.407, 7.633, 11.202], [2.826, 4.359, 9.89], [7.906, 3.385, 9.156], [0.847, 3.403, 11.312], [3.947, 0.714, 8.185], [4.492, 1.38, 12.921], [9.305, 6.053, 7.706], [0.147, 1.081, 10.394], [6.349, 5.993, 7.661], [2.072, 5.565, 12.276], [4.684, 2.639, 11.774], [7.565, 9.588, 9.155], [6.233, 4.165, 5.724], [0.572, 7.596, 12.408], [6.339, 5.727, 6.055], [6.504, 0.295, 8.929], [4.945, 0.545, 9.446], [1.097, 7.733, 10.888], [2.498, 0.951, 6.04], [7.126, 8.416, 8.136], [6.422, 2.822, 6.592], [9.533, 4.225, 5.83], [2.207, 8.693, 17.097], [5.658, 7.028, 9.902], [3.301, 3.332, 12.134], [4.377, 9.827, 10.335], [5.906, 7.376, 8.366], [2.009, 2.12, 19.375], [9.088, 0.562, 19.245], [8.859, 2.205, 18.028], [8.943, 7.261, 23.082], [9.137, 7.728, 19.48], [1.939, 8.515, 21.497], [0.644, 7.261, 19.336], [1.942, 0.541, 21.692], [3.692, 9.928, 21.981], [5.442, 8.516, 21.499], [5.331, 7.43, 19.535], [0.195, 6.111, 23.505], [3.692, 3.304, 23.452], [8.942, 5.789, 21.696], [0.192, 8.551, 23.454], [5.44, 3.265, 21.496], [7.188, 3.303, 23.451], [7.191, 8.554, 23.457], [3.693, 0.864, 23.506], [1.798, 0.497, 18.158], [4.065, 1.976, 19.158], [0.061, 10.099, 15.928], [3.692, 4.676, 21.981], [0.192, 9.926, 21.984], [3.54, 4.523, 19.933], [5.981, 2.198, 15.018], [0.192, 3.303, 23.45], [7.191, 0.864, 23.51], [1.942, 3.266, 21.496], [7.278, 7.283, 19.805], [1.9, 3.583, 18.057], [3.693, 6.114, 23.508], [3.697, 9.889, 19.892], [8.941, 8.516, 21.499], [5.444, 0.54, 21.692], [5.494, 0.39, 18.992], [6.169, 3.934, 17.231], [5.441, 5.79, 21.692], [3.932, 4.493, 16.03], [7.191, 9.926, 21.986], [1.978, 5.912, 17.14], [1.943, 7.261, 23.079], [5.426, 3.706, 19.184], [0.274, 4.65, 19.91], [5.933, 8.867, 16.14], [8.941, 0.539, 21.696], [5.445, 8.838, 18.192], [5.442, 2.011, 23.079], [8.972, 5.773, 18.381], [8.942, 2.012, 23.081], [5.441, 7.261, 23.082], [7.19, 6.115, 23.506], [0.083, 9.723, 19.899], [2.0, 8.924, 19.21], [10.496, 1.937, 19.837], [0.192, 0.864, 23.506], [1.943, 2.013, 23.079], [3.198, 7.264, 19.449], [5.19, 5.765, 18.484], [7.111, 2.244, 16.557], [7.19, 4.677, 21.981], [1.113, 3.47, 15.422], [0.193, 4.677, 21.98], [9.682, 7.29, 16.244], [7.24, 4.414, 19.933], [6.595, 2.056, 19.052], [9.048, 3.765, 19.315], [1.945, 5.791, 21.689], [9.782, 3.587, 14.606], [3.688, 8.555, 23.451], [8.941, 3.265, 21.497], [1.958, 5.639, 19.188], [8.954, 9.233, 18.066], [5.288, 5.572, 16.696], [1.914, 6.904, 14.602], [7.08, 1.218, 12.604], [7.304, 10.232, 19.915], [5.963, 0.891, 13.931], [2.682, 0.484, 15.209], [9.305, 9.007, 16.283], [7.794, 9.173, 15.506], [6.208, 0.395, 17.096], [2.688, 7.25, 16.113], [3.046, 9.506, 12.709], [10.379, 5.328, 13.718], [5.359, 9.892, 14.592], [8.476, 6.08, 16.692], [4.461, 7.218, 16.111], [2.287, 4.254, 16.414], [6.832, 6.622, 16.386], [8.725, 4.545, 15.965], [2.954, 0.524, 13.526], [1.694, 10.315, 16.484], [8.678, 2.107, 15.288]]}, "structure_after_r2SCAN": {"cell_angstrom": [10.5, 10.5, 29.0], "elements": "Si O O O O O O O O O Si Si O Si O O O O O Si O O Si Si Si O O Si O O O O O Si Si Si Si O O O Si O Si O O Si O Si O O O O O O O Si Si O O Si O Si Si O O Si O O O O O Si Hf Hf O Hf Hf O O O Hf O Hf O O O O O O O O O O O Hf Hf O O O O O O O O O O O Hf O O O Hf O Hf Hf O Hf O O Hf O Hf Hf O O Hf O O Hf O O Hf Hf O Hf O O O Hf O Hf O O Hf O Al O O O Al O Ge O O Al O O O Ge O Ge O O Ge Al O", "tags": "0100100000001111101000011001101000111101010101101010101100100110000111101112121222122222222111221122211212211212121112121222111221112121111212211111111111111111111111", "positions_angstrom": [[1.001, 0.464, 6.487], [0.631, 9.174, 10.194], [0.733, 9.462, 5.861], [10.414, 1.648, 6.146], [2.775, 7.858, 10.754], [9.079, 9.995, 8.825], [3.467, 5.588, 7.7], [7.79, 6.24, 5.499], [2.524, 7.428, 5.874], [0.857, 7.606, 7.812], [3.625, 1.691, 6.951], [9.263, 5.832, 6.082], [9.771, 2.052, 12.607], [3.862, 8.83, 11.474], [5.825, 3.924, 11.685], [8.16, 3.896, 12.541], [7.133, 6.369, 11.955], [1.061, 4.887, 8.049], [1.758, 1.262, 12.452], [0.24, 6.236, 8.442], [2.949, 3.075, 7.438], [9.174, 3.035, 8.179], [0.988, 7.881, 6.21], [7.199, 4.804, 11.55], [2.274, 4.324, 11.374], [4.939, 6.402, 5.551], [7.831, 2.153, 6.121], [0.58, 1.93, 11.636], [0.426, 6.539, 10.021], [4.55, 7.909, 7.632], [4.856, 1.981, 10.269], [6.599, 3.22, 8.179], [0.977, 0.293, 8.093], [2.572, 4.368, 8.312], [8.236, 2.29, 12.039], [0.066, 10.387, 9.35], [1.116, 6.477, 13.27], [7.401, 8.86, 10.656], [10.41, 6.859, 5.49], [5.195, 8.135, 12.104], [3.802, 6.824, 6.666], [8.07, 2.32, 10.41], [9.294, 2.764, 6.555], [7.769, 4.767, 10.009], [5.089, 1.95, 6.283], [6.434, 7.643, 11.198], [2.879, 4.376, 9.876], [7.906, 3.385, 9.156], [0.904, 3.471, 11.282], [3.947, 0.714, 8.185], [4.593, 1.45, 12.78], [9.305, 6.053, 7.706], [0.108, 1.166, 10.32], [6.349, 5.993, 7.661], [2.09, 5.663, 12.199], [4.724, 2.735, 11.688], [7.565, 9.588, 9.155], [6.233, 4.165, 5.724], [0.61, 7.73, 12.346], [6.339, 5.727, 6.055], [6.504, 0.295, 8.929], [4.956, 0.584, 9.439], [1.136, 7.798, 10.828], [2.498, 0.951, 6.04], [7.126, 8.416, 8.136], [6.422, 2.822, 6.592], [9.533, 4.225, 5.83], [2.382, 8.934, 16.858], [5.68, 7.028, 9.904], [3.374, 3.45, 12.141], [4.423, 9.886, 10.369], [5.906, 7.376, 8.366], [2.211, 2.365, 19.15], [9.313, 0.828, 18.989], [9.023, 2.458, 17.823], [9.159, 7.56, 22.815], [9.337, 7.995, 19.219], [2.155, 8.814, 21.23], [0.848, 7.536, 19.114], [2.158, 0.839, 21.425], [3.908, 10.226, 21.714], [5.658, 8.814, 21.232], [5.541, 7.658, 19.319], [0.411, 6.41, 23.238], [3.908, 3.603, 23.186], [9.158, 6.087, 21.429], [0.408, 8.85, 23.187], [5.656, 3.563, 21.229], [7.404, 3.602, 23.185], [7.407, 8.852, 23.19], [3.909, 1.163, 23.239], [1.96, 0.742, 17.932], [4.241, 2.245, 18.94], [0.24, 10.333, 15.656], [3.908, 4.975, 21.714], [0.408, 10.224, 21.717], [3.758, 4.821, 19.677], [6.047, 2.39, 14.849], [0.409, 3.601, 23.183], [7.407, 1.162, 23.244], [2.158, 3.564, 21.229], [7.488, 7.544, 19.602], [2.089, 3.82, 17.831], [3.909, 6.412, 23.241], [3.884, 10.179, 19.634], [9.157, 8.814, 21.232], [5.66, 0.838, 21.425], [5.662, 0.629, 18.735], [6.336, 4.23, 16.947], [5.657, 6.089, 21.426], [4.093, 4.745, 15.797], [7.408, 10.225, 21.719], [2.15, 6.151, 16.932], [2.16, 7.559, 22.812], [5.61, 3.988, 18.903], [0.477, 4.937, 19.656], [6.11, 9.053, 15.94], [9.157, 0.838, 21.43], [5.63, 9.06, 17.986], [5.659, 2.31, 22.813], [9.17, 6.097, 18.133], [9.158, 2.31, 22.814], [5.658, 7.56, 22.815], [7.406, 6.413, 23.239], [0.29, 10.003, 19.64], [2.2, 9.186, 18.969], [10.696, 2.225, 19.592], [0.409, 1.162, 23.24], [2.159, 2.311, 22.812], [3.405, 7.536, 19.206], [5.396, 6.036, 18.224], [7.207, 2.466, 16.371], [7.407, 4.976, 21.714], [1.282, 3.689, 15.211], [0.409, 4.975, 21.713], [9.85, 7.549, 15.928], [7.449, 4.644, 19.655], [6.704, 2.326, 18.62], [9.267, 4.058, 19.034], [2.161, 6.089, 21.422], [9.914, 3.733, 14.46], [3.904, 8.853, 23.184], [9.157, 3.564, 21.23], [2.161, 5.918, 18.963], [9.146, 9.485, 17.79], [5.461, 5.827, 16.434], [2.038, 7.037, 14.449], [7.228, 1.217, 12.591], [7.51, 10.562, 19.643], [6.036, 1.02, 13.845], [2.82, 0.792, 15.055], [9.459, 9.265, 15.992], [7.942, 9.447, 15.232], [6.352, 0.57, 16.84], [2.852, 7.476, 15.902], [3.109, 9.523, 12.719], [10.388, 5.512, 13.614], [5.384, 10.029, 14.445], [8.671, 6.336, 16.428], [4.621, 7.442, 15.892], [2.456, 4.491, 16.193], [7.023, 6.874, 16.116], [8.948, 4.739, 15.863], [3.076, 0.612, 13.385], [1.842, 10.555, 16.281], [8.775, 2.298, 15.144]]}, "run_times": ["melt and quench of 2 cells with the learned potential PET-MAD, 64 runs (166 atoms): 2,075 to 5,449 s each on 4 vCPUs (AMD EPYC, Intel Xeon).", "r²SCAN relaxation, 128 runs (166 atoms): 101 to 726 s each on 16 vCPUs (AMD EPYC, Intel Xeon).", "HSE06 single point, 4 runs (166 atoms): 355 to 490 s each on 16 vCPUs (AMD EPYC)."]}